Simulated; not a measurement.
{"material": "monolayer MoSSe (Se side down) on Mg(0001)", "family": "contacts to monolayer semiconductors", "design": {"channel": "Se-down-MoSSe", "contact": "Mg", "face": null}, "system": "monolayer MoSSe (Se side down) on Mg(0001)", "channel": "MoSSe (Se side down)", "contact": "Mg", "contact_structure": "hcp", "contact_face": "(0001)", "method": "One unstrained sheet on a slab of the contact, relaxed in r²SCAN+rVV10 by our DFT code, with 0.1 eV of Gaussian smearing, from a structure that the learned potential PET-MAD had chosen and relaxed. The Fermi level and the electrostatic potential are from r²SCAN+rVV10 single points in our DFT code. The work of separation is from r²SCAN+rVV10 single points on the whole and its two parts, in our DFT code. The free sheet's HSE06 band edges, from our DFT code, with corrections for spin–orbit coupling and the k-mesh from r²SCAN+rVV10 in VASP 6.6.1 (our patched build), are placed by the electrostatic potential at the sheet's innermost atoms. The values are the cells' weighted mean. The sheet can shift the work function even of this contact's underside, so that is taken from a single point on each bare slab, with the contact's atoms left in place, in r²SCAN+rVV10 in our DFT code. The change in the vacuum level is counted from that bare underside too, so it includes any change that the sheet makes by moving the contact's top atoms.", "check_against_measurements": {"summary": "Against published spectra of 18 monolayers on clean conductors (such as those of Bruix et al.), hole barriers were 0.20 eV off (root mean square, and 0.64 at worst), and the change from one channel to another 0.13 eV off, while three monolayer transistors' electron barriers (Xing et al. and Liu et al.) were 0.16 to 0.63 eV under the calculated ones. The change from one contact to another is much less sure: in those spectra it was 0.23 eV off, no better than predicting no change (0.20), and in devices, mostly of thicker flakes that were calculated as one sheet, it was 0.34 eV off against 0.42, a gain that rests on one laboratory's series, with only 5 of 14 large calculated changes measured at half their size or more. One more measured contact gave no result, as its relaxation didn't settle. A later comparison, with one spectrum each of MoSSe, WSSe, PtTe₂, phosphorene, arsenene and PbI₂ (such as that of Sakano et al.), was worse: their hole barriers were 0.38 eV off (0.73 for phosphorene), and a change of channel 0.41 eV, against 0.73 for predicting none. Beyond those, only the dichalcogenides of Mo and W, PtSe₂, InSe and GaSe were compared. The other properties, the metallic compounds and most of the other contacts weren't.", "properties": {"electron barrier": {"bar": "missed, with an error of 0.23 eV in a change of contact in spectra, against 0.20 for predicting no change, though it met the bar in devices and, over all the spectra, for a change of channel", "least_change_taken_as_resolved": "0.45 eV"}, "hole barrier": {"bar": "missed, with an error of 0.23 eV in a change of contact in spectra, against 0.20 for predicting no change, though it met the bar in devices and, over all the spectra, for a change of channel", "least_change_taken_as_resolved": "0.45 eV"}}, "failed": {"a barrier's change between two contacts, against spectra": "an error in a change of 0.23 eV, against a bar of 0.40 and 0.20 for predicting no change, though it beat that against devices"}}, "limits": "This is an ideal, clean and static contact to an undoped sheet, unlike a metal that is evaporated straight onto one. The free sheet's edges are moved rigidly, which leaves out the contact's screening of the gap and the mixing of their states. Barriers read from transistors can be far lower. Only pure Fe, Co and Ni have spin, and no charge density wave is looked for, though a contact's free top layer can relax into one. A thin slab's work function and the change in its vacuum level swing with its thickness, and the sheet can settle differently on each slab. Here the two slabs' changes are 0.11 eV apart (2.8% of the work function).", "notes": ["its edges are moved with the potential at its middle, so once carriers enter a band that lies on one side, the barriers can be off by about 0.3 eV"], "caution": "Some of these results are doubtful; see the notes after them.", "definitions": "The electron barrier is the sheet's conduction edge less the Fermi level, and the hole barrier the Fermi level less its valence edge. The spacing is between the two facing planes of atoms. The work of separation parts the two without letting either relax.", "free_sheet": {"structure": "Janus 2H", "lattice_A": [3.237, 3.237], "ionisation_energy_eV": 5.588, "electron_affinity_eV": 3.641}, "values": {"electron_barrier_eV": 0.56, "hole_barrier_eV": 1.387, "work_function_of_slab_underside_eV": 3.902, "vacuum_level_change_on_adding_sheet_eV": 1.037, "rigid_work_of_separation_J_per_m2": 0.504, "spacing_between_outer_planes_A": 2.803}, "cells": [{"contact_thickness": "4 planes", "contact_strains": [0.0199, 0.0199], "area_A2": 9.07, "weight": 0.5, "values": {"electron_barrier_eV": 0.521, "hole_barrier_eV": 1.426, "work_function_of_slab_underside_eV": 3.913, "vacuum_level_change_on_adding_sheet_eV": 0.983, "rigid_work_of_separation_J_per_m2": 0.522, "spacing_between_outer_planes_A": 2.766}, "largest_force_eV_per_A": 0.009, "structure_from_learned_potential": {"cell_A": [[3.237, 0.0, 0.0], [-1.618, 2.803, 0.0], [0.0, 0.0, 27.73]], "symbols": ["Mo", "S", "Se", "Mg", "Mg", "Mg", "Mg"], "positions_A": [[0.006, 3.723, 19.19], [0.005, 5.591, 20.73], [0.008, 5.592, 17.518], [0.006, 0.0, 14.685], [0.0, 1.869, 12.157], [0.0, 0.0, 9.588], [0.0, 1.869, 7.0]]}, "structure_after_dft": {"cell_A": [[3.237, 0.0, 0.0], [-1.618, 2.803, 0.0], [0.0, 0.0, 27.73]], "symbols": ["Mo", "S", "Se", "Mg", "Mg", "Mg", "Mg"], "positions_A": [[0.01, 3.736, 19.166], [0.01, 5.604, 20.687], [0.01, 5.604, 17.457], [0.002, -0.0, 14.692], [0.0, 1.869, 12.159], [0.0, 0.0, 9.665], [0.0, 1.869, 7.088]]}}, {"contact_thickness": "5 planes", "contact_strains": [0.0199, 0.0199], "area_A2": 9.07, "weight": 0.5, "values": {"electron_barrier_eV": 0.599, "hole_barrier_eV": 1.348, "work_function_of_slab_underside_eV": 3.89, "vacuum_level_change_on_adding_sheet_eV": 1.091, "rigid_work_of_separation_J_per_m2": 0.485, "spacing_between_outer_planes_A": 2.839}, "largest_force_eV_per_A": 0.005, "structure_from_learned_potential": {"cell_A": [[3.237, 0.0, 0.0], [-1.618, 2.803, 0.0], [0.0, 0.0, 30.282]], "symbols": ["Mo", "S", "Se", "Mg", "Mg", "Mg", "Mg", "Mg"], "positions_A": [[1.614, 0.921, 21.743], [1.613, 2.79, 23.282], [1.615, 2.79, 20.071], [0.004, 0.001, 17.239], [0.0, 1.869, 14.717], [0.0, 0.0, 12.156], [0.0, 1.869, 9.585], [0.0, 0.0, 7.0]]}, "structure_after_dft": {"cell_A": [[3.237, 0.0, 0.0], [-1.618, 2.803, 0.0], [0.0, 0.0, 30.282]], "symbols": ["Mo", "S", "Se", "Mg", "Mg", "Mg", "Mg", "Mg"], "positions_A": [[1.621, 0.93, 21.797], [1.621, 2.799, 23.317], [1.621, 2.799, 20.089], [0.001, -0.001, 17.25], [0.0, 1.869, 14.675], [0.0, 0.0, 12.12], [0.0, 1.869, 9.573], [0.0, 0.0, 6.995]]}}], "notes_on_the_results": {"notes": ["the sheet is polar, so its ionisation energy and affinity are those of the side that faces the contact; on the free sheet's far side the vacuum level differs from that side's by +0.74 eV, in r²SCAN+rVV10", "some of the sheet's atoms lie about a bond's length from the contact's, so mixed states may lie in its gap"]}, "run_times": ["starting structure from the learned potential PET-MAD, 2 runs (7 to 8 atoms): 15 s each on 16 vCPUs (AMD EPYC).", "r²SCAN+rVV10 relaxation in our DFT code, 2 runs (7 to 8 atoms): 19 to 20 s each on 16 vCPUs (AMD EPYC).", "r²SCAN+rVV10 single point in our DFT code, 2 runs (7 to 8 atoms): 14 to 15 s each on 16 vCPUs (AMD EPYC).", "r²SCAN+rVV10 single points on the whole and its two parts in our DFT code, 2 runs (7 to 8 atoms): 15 s each on 16 vCPUs (AMD EPYC).", "single point in r²SCAN+rVV10, in our DFT code, 2 runs (4 to 5 atoms): 9 to 19 s each on 8 vCPUs (AMD EPYC, Intel Xeon)."]}